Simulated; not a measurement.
{"formula": "Ba2ZnGe2O7", "space_group": "P-42_1m", "property": "shifts of the vibrations at Γ with pressure", "method": {"name": "harmonic modes at Γ, from force constants by perturbation theory in r²SCAN, in cells with 2% less and more volume, with the shape and atoms relaxed", "program": "The DFT code, with our own scripts for the modes and their slopes", "known_error": "In our tests on 14 insulators without moments, half of 62 measured slopes, all under 10 cm⁻¹ per GPa, were met within 0.4, and nine in ten within 1.1."}, "notes": ["A Grüneisen parameter is −d ln ν/d ln V, and a slope is that times the frequency over the bulk modulus, both at zero pressure and 0 K.", "In our tests, two codes' Grüneisen parameters differed by up to 0.15 for lines above 170 cm⁻¹, and mostly by up to 0.4 for those from 90 to 150, and none under 90 was compared. For a line near 90 cm⁻¹ that pressure softens fast, they were −5.9 and −4.4.", "Polar modes are taken at their transverse frequencies.", "The remaining notes are on the crystal's structure and ground state.", "The gap in r²SCAN is typically 20 to 30% too narrow, by our tests."], "values": {"highest_mode_slope_cm-1_per_GPa": 9.1, "highest_mode_gruneisen_parameter": 0.91, "least_gruneisen_parameter_of_modes_from_50_cm-1": 0.21, "modes": [{"frequency_cm-1": 54, "symmetry": "B1", "allowed_in": "Raman", "gruneisen_parameter": 1.9, "slope_cm-1_per_GPa": 1.2, "kinetic_energy_and_motion": "Ba 94%"}, {"frequency_cm-1": 67, "symmetry": "E", "allowed_in": "Raman and infrared", "gruneisen_parameter": 1.6, "slope_cm-1_per_GPa": 1.3, "kinetic_energy_and_motion": "Ba 60%, O 22%"}, {"frequency_cm-1": 89, "symmetry": "A2", "allowed_in": "neither Raman nor infrared", "gruneisen_parameter": 3.2, "slope_cm-1_per_GPa": 3.4, "kinetic_energy_and_motion": "Ba 90%"}, {"frequency_cm-1": 91, "symmetry": "A1", "allowed_in": "Raman", "gruneisen_parameter": 1.6, "slope_cm-1_per_GPa": 1.7, "kinetic_energy_and_motion": "Ba 97%"}, {"frequency_cm-1": 92, "symmetry": "E", "allowed_in": "Raman and infrared", "gruneisen_parameter": 2.0, "slope_cm-1_per_GPa": 2.3, "kinetic_energy_and_motion": "Ba 65%, Ge 18%"}, {"frequency_cm-1": 103, "symmetry": "E", "allowed_in": "Raman and infrared", "gruneisen_parameter": 1.4, "slope_cm-1_per_GPa": 1.7, "kinetic_energy_and_motion": "Ba 42%, O 22%, Zn 19%"}, {"frequency_cm-1": 106, "symmetry": "A1", "allowed_in": "Raman", "gruneisen_parameter": 1.0, "slope_cm-1_per_GPa": 1.3, "kinetic_energy_and_motion": "Ba 83%"}, {"frequency_cm-1": 112, "symmetry": "E", "allowed_in": "Raman and infrared", "gruneisen_parameter": 0.6, "slope_cm-1_per_GPa": 0.8, "kinetic_energy_and_motion": "Ba 40%, Ge 32%, Zn 17%"}, {"frequency_cm-1": 115, "symmetry": "B1", "allowed_in": "Raman", "gruneisen_parameter": 0.3, "slope_cm-1_per_GPa": 0.4, "kinetic_energy_and_motion": "Zn 78%, O 20%"}, {"frequency_cm-1": 125, "symmetry": "B2", "allowed_in": "Raman and infrared", "gruneisen_parameter": 1.2, "slope_cm-1_per_GPa": 1.8, "kinetic_energy_and_motion": "Zn 47%, Ba 42%"}, {"frequency_cm-1": 126, "symmetry": "A2", "allowed_in": "neither Raman nor infrared", "gruneisen_parameter": 0.4, "slope_cm-1_per_GPa": 0.5, "kinetic_energy_and_motion": "O 51%, Ge 42%; turns Ge₂O₇ groups"}, {"frequency_cm-1": 131, "symmetry": "B1", "allowed_in": "Raman", "gruneisen_parameter": 0.9, "slope_cm-1_per_GPa": 1.4, "kinetic_energy_and_motion": "O 46%, Ge 46%; turns Ge₂O₇ groups"}, {"frequency_cm-1": 148, "symmetry": "B2", "allowed_in": "Raman and infrared", "gruneisen_parameter": 1.2, "slope_cm-1_per_GPa": 2.2, "kinetic_energy_and_motion": "Ba 72%, Zn 18%"}, {"frequency_cm-1": 150, "symmetry": "A1", "allowed_in": "Raman", "gruneisen_parameter": 1.3, "slope_cm-1_per_GPa": 2.3, "kinetic_energy_and_motion": "Ge 61%, O 35%; shifts Ge₂O₇ groups"}, {"frequency_cm-1": 153, "symmetry": "E", "allowed_in": "Raman and infrared", "gruneisen_parameter": 1.2, "slope_cm-1_per_GPa": 2.3, "kinetic_energy_and_motion": "O 62%, Ba 18%"}, {"frequency_cm-1": 161, "symmetry": "E", "allowed_in": "Raman and infrared", "gruneisen_parameter": 1.1, "slope_cm-1_per_GPa": 2.2, "kinetic_energy_and_motion": "Ge 41%, O 39%, Ba 19%; turns Ge₂O₇ groups"}, {"frequency_cm-1": 168, "symmetry": "B2", "allowed_in": "Raman and infrared", "gruneisen_parameter": 1.6, "slope_cm-1_per_GPa": 3.2, "kinetic_energy_and_motion": "Ba 36%, Ge 33%, O 19%"}, {"frequency_cm-1": 179, "symmetry": "E", "allowed_in": "Raman and infrared", "gruneisen_parameter": 1.07, "slope_cm-1_per_GPa": 2.3, "kinetic_energy_and_motion": "O 52%, Zn 32%"}, {"frequency_cm-1": 206, "symmetry": "A1", "allowed_in": "Raman", "gruneisen_parameter": 1.85, "slope_cm-1_per_GPa": 4.5, "kinetic_energy_and_motion": "O 50%, Ge 34%, Ba 15%; bends Ge₂O₇ groups"}, {"frequency_cm-1": 211, "symmetry": "E", "allowed_in": "Raman and infrared", "gruneisen_parameter": 0.87, "slope_cm-1_per_GPa": 2.2, "kinetic_energy_and_motion": "Zn 60%, O 22%"}, {"frequency_cm-1": 211, "symmetry": "A2", "allowed_in": "neither Raman nor infrared", "gruneisen_parameter": 1.05, "slope_cm-1_per_GPa": 2.6, "kinetic_energy_and_motion": "O 97%; bends Ge₂O₇ groups"}, {"frequency_cm-1": 227, "symmetry": "B2", "allowed_in": "Raman and infrared", "gruneisen_parameter": 1.05, "slope_cm-1_per_GPa": 2.8, "kinetic_energy_and_motion": "Ge 52%, O 47%; bends Ge₂O₇ groups"}, {"frequency_cm-1": 232, "symmetry": "B1", "allowed_in": "Raman", "gruneisen_parameter": 0.76, "slope_cm-1_per_GPa": 2.1, "kinetic_energy_and_motion": "O 98%; bends Ge₂O₇ groups"}, {"frequency_cm-1": 242, "symmetry": "A1", "allowed_in": "Raman", "gruneisen_parameter": 0.83, "slope_cm-1_per_GPa": 2.4, "kinetic_energy_and_motion": "O 99%; bends Ge₂O₇ groups"}, {"frequency_cm-1": 252, "symmetry": "E", "allowed_in": "Raman and infrared", "gruneisen_parameter": 0.93, "slope_cm-1_per_GPa": 2.8, "kinetic_energy_and_motion": "O 85%; bends Ge₂O₇ groups"}, {"frequency_cm-1": 269, "symmetry": "E", "allowed_in": "Raman and infrared", "gruneisen_parameter": 0.76, "slope_cm-1_per_GPa": 2.5, "kinetic_energy_and_motion": "O 78%, Zn 15%; bends Ge₂O₇ groups"}, {"frequency_cm-1": 278, "symmetry": "B2", "allowed_in": "Raman and infrared", "gruneisen_parameter": 0.96, "slope_cm-1_per_GPa": 3.2, "kinetic_energy_and_motion": "O 85%; bends Ge₂O₇ groups"}, {"frequency_cm-1": 298, "symmetry": "A2", "allowed_in": "neither Raman nor infrared", "gruneisen_parameter": 0.25, "slope_cm-1_per_GPa": 0.9, "kinetic_energy_and_motion": "O 61%, Ge 37%; bends Ge₂O₇ groups"}, {"frequency_cm-1": 302, "symmetry": "B1", "allowed_in": "Raman", "gruneisen_parameter": 0.21, "slope_cm-1_per_GPa": 0.8, "kinetic_energy_and_motion": "O 65%, Ge 33%; bends Ge₂O₇ groups"}, {"frequency_cm-1": 307, "symmetry": "E", "allowed_in": "Raman and infrared", "gruneisen_parameter": 0.48, "slope_cm-1_per_GPa": 1.8, "kinetic_energy_and_motion": "O 76%, Ge 23%; bends Ge₂O₇ groups"}, {"frequency_cm-1": 360, "symmetry": "A1", "allowed_in": "Raman", "gruneisen_parameter": 0.38, "slope_cm-1_per_GPa": 1.6, "kinetic_energy_and_motion": "O 65%, Ge 35%; bends Ge₂O₇ groups"}, {"frequency_cm-1": 369, "symmetry": "B1", "allowed_in": "Raman", "gruneisen_parameter": 1.93, "slope_cm-1_per_GPa": 8.5, "kinetic_energy_and_motion": "O 84%; bends Ge₂O₇ groups"}, {"frequency_cm-1": 399, "symmetry": "E", "allowed_in": "Raman and infrared", "gruneisen_parameter": 0.45, "slope_cm-1_per_GPa": 2.2, "kinetic_energy_and_motion": "O 88%; bends Ge₂O₇ groups"}, {"frequency_cm-1": 401, "symmetry": "B2", "allowed_in": "Raman and infrared", "gruneisen_parameter": 0.88, "slope_cm-1_per_GPa": 4.2, "kinetic_energy_and_motion": "O 92%; bends Ge₂O₇ groups"}, {"frequency_cm-1": 411, "symmetry": "E", "allowed_in": "Raman and infrared", "gruneisen_parameter": 1.58, "slope_cm-1_per_GPa": 7.8, "kinetic_energy_and_motion": "O 82%; stretches Zn–O"}, {"frequency_cm-1": 430, "symmetry": "A2", "allowed_in": "neither Raman nor infrared", "gruneisen_parameter": 1.22, "slope_cm-1_per_GPa": 6.3, "kinetic_energy_and_motion": "O 98%; bends Ge₂O₇ groups"}, {"frequency_cm-1": 443, "symmetry": "A1", "allowed_in": "Raman", "gruneisen_parameter": 0.95, "slope_cm-1_per_GPa": 5.0, "kinetic_energy_and_motion": "O 82%, Ge 17%"}, {"frequency_cm-1": 451, "symmetry": "B2", "allowed_in": "Raman and infrared", "gruneisen_parameter": 0.91, "slope_cm-1_per_GPa": 4.9, "kinetic_energy_and_motion": "O 73%, Ge 22%; bends Ge₂O₇ groups"}, {"frequency_cm-1": 466, "symmetry": "E", "allowed_in": "Raman and infrared", "gruneisen_parameter": 1.08, "slope_cm-1_per_GPa": 6.0, "kinetic_energy_and_motion": "O 81%; bends Ge₂O₇ groups"}, {"frequency_cm-1": 485, "symmetry": "B2", "allowed_in": "Raman and infrared", "gruneisen_parameter": 0.57, "slope_cm-1_per_GPa": 3.3, "kinetic_energy_and_motion": "O 73%, Ge 26%; stretches Ge–O symmetrically"}, {"frequency_cm-1": 500, "symmetry": "A1", "allowed_in": "Raman", "gruneisen_parameter": 0.7, "slope_cm-1_per_GPa": 4.2, "kinetic_energy_and_motion": "O 81%, Ge 19%"}, {"frequency_cm-1": 690, "symmetry": "E", "allowed_in": "Raman and infrared", "gruneisen_parameter": 0.67, "slope_cm-1_per_GPa": 5.5, "kinetic_energy_and_motion": "O 91%; stretches Ge–O"}, {"frequency_cm-1": 694, "symmetry": "E", "allowed_in": "Raman and infrared", "gruneisen_parameter": 0.59, "slope_cm-1_per_GPa": 4.9, "kinetic_energy_and_motion": "O 82%, Ge 18%; stretches Ge–O antisymmetrically"}, {"frequency_cm-1": 706, "symmetry": "B1", "allowed_in": "Raman", "gruneisen_parameter": 0.64, "slope_cm-1_per_GPa": 5.4, "kinetic_energy_and_motion": "O 84%, Ge 16%; stretches Ge–O antisymmetrically"}, {"frequency_cm-1": 755, "symmetry": "B2", "allowed_in": "Raman and infrared", "gruneisen_parameter": 0.54, "slope_cm-1_per_GPa": 4.9, "kinetic_energy_and_motion": "O 92%; stretches Ge–O"}, {"frequency_cm-1": 761, "symmetry": "E", "allowed_in": "Raman and infrared", "gruneisen_parameter": 0.62, "slope_cm-1_per_GPa": 5.7, "kinetic_energy_and_motion": "O 81%, Ge 19%; stretches Ge–O antisymmetrically"}, {"frequency_cm-1": 763, "symmetry": "A1", "allowed_in": "Raman", "gruneisen_parameter": 0.5, "slope_cm-1_per_GPa": 4.6, "kinetic_energy_and_motion": "O 97%; stretches Ge–O symmetrically"}, {"frequency_cm-1": 765, "symmetry": "B2", "allowed_in": "Raman and infrared", "gruneisen_parameter": 0.59, "slope_cm-1_per_GPa": 5.4, "kinetic_energy_and_motion": "O 82%, Ge 18%; stretches Ge–O antisymmetrically"}, {"frequency_cm-1": 769, "symmetry": "A2", "allowed_in": "neither Raman nor infrared", "gruneisen_parameter": 0.54, "slope_cm-1_per_GPa": 4.9, "kinetic_energy_and_motion": "O 84%, Ge 16%; stretches Ge–O antisymmetrically"}, {"frequency_cm-1": 778, "symmetry": "A1", "allowed_in": "Raman", "gruneisen_parameter": 0.62, "slope_cm-1_per_GPa": 5.7, "kinetic_energy_and_motion": "O 81%, Ge 19%; stretches Ge–O antisymmetrically"}, {"frequency_cm-1": 838, "symmetry": "E", "allowed_in": "Raman and infrared", "gruneisen_parameter": 0.91, "slope_cm-1_per_GPa": 9.1, "kinetic_energy_and_motion": "O 96%; stretches Ge–O antisymmetrically"}], "bulk_modulus_GPa": 84, "percent_change_of_axes_for_1_percent_of_volume": {"a": 0.32, "c": 0.37}}, "structure": {"cell": {"a": 8.364, "c": 5.574}, "sites": [["Ba", "4e", 0.1652, 0.6652, 0.4924], ["Zn", "2a", 0, 0, 0], ["Ge", "4e", 0.3587, 0.8587, 0.0387], ["O", "2c", 0, 0.5, 0.8421], ["O", "4e", 0.3614, 0.8614, 0.7295], ["O", "8f", 0.0798, 0.183, 0.8134]], "relaxed_in": "r²SCAN", "starting_structure": "a calculated one from the Materials Project"}, "ground_state": {"method": "r²SCAN", "program": "dft", "energy_above_hull_meV_per_atom": 0, "magnetic_order": "none"}, "notes_on_the_results": {"notes": ["A separate calculation of its harmonic spectrum, by frozen waves, found no imaginary mode at its own wavevectors."]}, "run_times": {"this_property": ["r²SCAN relaxation in a fixed cell, 5 runs (24 atoms, 175 k-points): from 22 s (2 steps) to 38 s (5 steps) on 16 vCPUs (AMD EPYC), summing to 2.3 min.", "r²SCAN DFPT Γ-point phonons with their ground state, 3 runs (24 atoms, 24 k-points): 50 to 54 s each on 16 vCPUs (AMD EPYC), summing to 2.6 min.", "Together these used 79 vCPU-minutes."]}}